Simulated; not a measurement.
{"formula": "Sr3Au9In2", "space_group": "Immm", "property": "Mössbauer parameters", "of": {"nucleus": "197Au"}, "method": {"name": "r²SCAN", "program": "dft", "known_error": "Those of linear gold(I) were 11 to 38% too small, and those of square-planar gold(III) up to 1.9 mm/s off, most of all where the measured one is near zero."}, "notes": ["Spin–orbit coupling is left out, which can move the gradients at and beside Au and In. In our tests it moved some heavy elements' by next to nothing, and Bi's in Bi₂Se₃ by over half.", "The line was fitted to shifts from −1.47 to +2.45 mm/s, so one outside that range may be further off."], "values": {"sites": {"Au1": {"isomer_shift_mm_per_s": null, "quadrupole_splitting_mm_per_s": 0.6, "Vzz_1e21_V_per_m2": 5.57, "asymmetry": 0.3, "Vzz_axis": "along a"}, "Au2": {"isomer_shift_mm_per_s": null, "quadrupole_splitting_mm_per_s": 1.74, "Vzz_1e21_V_per_m2": 16.3, "asymmetry": 0.17, "Vzz_axis": "at 71° to its shortest bond (to Au)"}, "Au3": {"isomer_shift_mm_per_s": null, "quadrupole_splitting_mm_per_s": -2.31, "Vzz_1e21_V_per_m2": -21.3, "asymmetry": 0.36, "Vzz_axis": "towards a neighbouring Au"}}}, "structure": {"cell": {"a": 4.619, "b": 9.958, "c": 13.965}, "sites": [["Sr", "2a", 0, 0, 0], ["Sr", "4i", 0, 0, 0.2884], ["Au", "2d", 0.5, 0, 0.5], ["Au", "8l", 0, 0.2905, 0.137], ["Au", "8l", 0, 0.3632, 0.3428], ["In", "4h", 0, 0.1862, 0.5]], "relaxed_in": "r²SCAN", "starting_structure": "a calculated one from the Alexandria database"}, "ground_state": {"method": "r²SCAN", "program": "dft", "energy_above_hull_meV_per_atom": 16, "magnetic_order": "none"}, "notes_on_the_results": {"notes": ["The parameters are for atoms at rest. Velocities are for the γ ray of 77.3 keV. The splitting has the sign of eQVzz, for the ground level's tabulated quadrupole moment Q of +547 mb (Stone, IAEA, INDC(NDS)-0833, 2021). A site's number counts its element's sites in the structure's order.", "At Au1 the isomer shift comes out as +2.17 mm/s.", "At Au2 the isomer shift comes out as +3.52 mm/s.", "At Au3 the isomer shift comes out as +3.52 mm/s.", "By Löwdin's projections in the DFT code, Au1's d orbitals hold 9.69 electrons, and dxy + dx²−y² − (dxz + dyz)/2 − dz² is +0.03, with z along the axis of Vzz; Au2's d orbitals hold 9.73 electrons, and dxy + dx²−y² − (dxz + dyz)/2 − dz² is −0.01, with z along the axis of Vzz; Au3's d orbitals hold 9.71 electrons, and dxy + dx²−y² − (dxz + dyz)/2 − dz² is +0.01, with z along the axis of Vzz. These counts move charge from anions to cations, so they compare only between sites with like neighbours, and to about 0.03 electron. A positive imbalance makes Vzz more positive, but uneven p orbitals, which aren't counted, often outweigh it.", "The isomer shift is against a source in Pt, from the density at the nucleus by a straight line that is fitted to the measured shifts of 12 sites. It misses those by nearly a fifth of their range, so the shift isn't given as a value."]}, "run_times": {"this_property": ["r²SCAN single point with electric field gradients (14 atoms, 675 k-points): 2.1 min on 4 vCPUs (Intel Xeon).", "r²SCAN single point with electric field gradients on a coarser k-mesh as a check (14 atoms, 288 k-points): 30 s on 4 vCPUs (Intel Xeon).", "r²SCAN single point (14 atoms, 288 k-points): 20 s on 16 vCPUs (AMD EPYC).", "Together these used 16 vCPU-minutes."]}}